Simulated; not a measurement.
{"formula": "Nb4VS8", "space_group": "P6_3/mmc", "property": "surface energy and work function", "of": {"face": "(0 0 0 1)", "termination": "half a plane of V, with 4 S at 1.49 Å beneath it as cut"}, "method": {"name": "r²SCAN on a slab", "program": "dft", "known_error": "In our r²SCAN tests on four faces of Fe and Ni, work functions were 0.25 to 1.0 eV too low, and Fe's mean surface energy matched measurement; other magnets' are untested."}, "notes": ["The slab was started in the crystal's magnetic order, and no other was tried at the face.", "The surface stress is rough: in our test on one face of a metal, it went from 0.8 to 1.9 N/m with the mesh and the thickness.", "The moments are sizes, for each element's outermost atoms, however deep those lie. Each is within a sphere whose radius is about 0.4 of its atom's shortest bond, so a change in that bond at the face changes the value by that alone.", "The cut leaves half of one plane on each side, and a face that ends in a whole plane can have very different values.", "The cut breaks 7.8 V–S (2.44 Å) and 2.6 Nb–V (3.06 Å) bonds per nm², for the two new faces together.", "The slab is bare and stoichiometric. A learned potential (PET-OMat) chose its cut and starting positions, from which r²SCAN relaxed it. A reconstruction may have been missed, and no other thickness was tried.", "The remaining notes are on the crystal's structure and ground state.", "Without a U, r²SCAN can turn an insulating sulfide or selenide with moments into a metal, as r²SCAN did GaV₄S₈ in our tests, though most such metals had no gap in HSE06 either.", "r²SCAN can give a metal moments that are too large, or that the real one lacks, and can choose the wrong order."], "caution": "The crystal's structure or ground state is in some doubt; see the notes after the results.", "structure": {"cell": {"a": 6.685, "c": 12.232}, "sites": [["Nb", "2b", 0, 0, 0.25], ["Nb", "6h", 0.4947, 0.9894, 0.25], ["V", "2a", 0, 0, 0], ["S", "4f", "1/3", "2/3", 0.1208], ["S", "12k", 0.1661, 0.3322, 0.6224]], "relaxed_in": "r²SCAN", "starting_structure": "a calculated one from the Materials Project", "slab": {"atoms": 52, "thickness_A": 12.2, "surface_cell": {"a": 6.69, "b": 11.58, "gamma": 90.0}}}, "values": {"surface_energy_J_per_m2": 0.74, "work_function_eV": 4.3, "tensile_surface_stress_averaged_over_directions_N_per_m": -0.3, "outer_atoms_move_out_from_slab_middle_A": {"V": -0.17}, "moment_within_spheres_of_topmost_atoms_μB": {"V": 2.27}, "their_moment_within_spheres_in_the_crystal_μB": {"V": 1.77}}, "ground_state": {"method": "r²SCAN", "program": "dft", "energy_above_hull_meV_per_atom": 0, "magnetic_order": "ferromagnetic", "kind_of_order_is_decided_in_this_method": false}, "notes_on_the_results": {"notes": ["Another cut of this face gives 0.79 J/m², as the mean of its two sides.", "The remaining notes are on the crystal's structure and ground state.", "The magnetic order is undecided, since the lowest states are too close to rank with confidence."]}, "run_times": {"this_property": ["The learned potential PET-OMat, first guess at the structure, which DFT may not use (26 atoms): 6 s on 4 vCPUs (AMD EPYC).", "The learned potential PET-OMat, screening and relaxations of candidate slabs, 4 runs: from 66 s (at most 96 atoms, 1 face) to 6.6 min (at most 161 atoms, 9 faces) on 16 vCPUs (AMD EPYC), summing to 11 min.", "r²SCAN relaxation in a fixed cell, 5 runs (spin-polarised, cell with vacuum): from 68 s (26 atoms, 36 k-points, 5 steps) to 12 min (52 atoms, 18 k-points, 18 steps) on 16 vCPUs (AMD EPYC), summing to 22 min.", "r²SCAN single point, 9 runs (spin-polarised): from 76 s (26 atoms, 81 k-points, cell with vacuum) to 4.7 min (52 atoms, 36 k-points, cell with vacuum) on 16 vCPUs (AMD EPYC), summing to 24 min.", "Together these used 15 vCPU-hours.", "These runs were for 5 cuts of its faces together."]}}